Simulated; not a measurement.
{"formula": "Ni2IrPd", "space_group": "P4/mmm", "property": "magnetic ordering temperature, exchange couplings and magnons", "method": {"name": "r²SCAN linear response, with a classical Monte Carlo", "program": "The DFT code and UppASD 6.0.2"}, "notes": ["The spins are turned slightly, with all the electrons free to relax, and the energy is mapped on E = −Σ J e·e over pairs of unit vectors, so a positive J favours parallel spins.", "The model leaves out anisotropy, which can hold a collinear order against a small gain.", "The Curie–Weiss temperature is much rougher than an ordering temperature, and can have the wrong sign where couplings compete.", "A coupling's neighbours are the number of such pairs that an atom of its first site has, on average.", "The values leave out spin–orbit coupling.", "The remaining notes are on the crystal's structure and ground state.", "r²SCAN can give a metal moments that are too large, or that the real one lacks, and can choose the wrong order."], "caution": "Some of these results are doubtful; see the notes after them.", "values": {"neel_temperature_K": null, "mean_field_temperature_K": null, "curie_weiss_temperature_K": 292, "model_keeps_the_order": false, "magnon_bandwidth_meV": null, "mean_spins_with_what_they_induce_μB": {"Ni": 1.27}, "chief_couplings": [{"pair": "Ni–Ni", "distance_Å": 2.67, "neighbours": 4, "spins": "opposed", "J_meV": 6.54}, {"pair": "Ni–Ni", "distance_Å": 3.46, "neighbours": 1, "spins": "opposed", "J_meV": 3.62}, {"pair": "Ni–Ni", "distance_Å": 3.66, "neighbours": 1, "spins": "opposed", "J_meV": 1.54}, {"pair": "Ni–Ni", "distance_Å": 3.77, "neighbours": 4, "spins": "parallel", "J_meV": 5.53}, {"pair": "Ni–Ni", "distance_Å": 4.37, "neighbours": 4, "spins": "parallel", "J_meV": 5.65}, {"pair": "Ni–Ni", "distance_Å": 4.53, "neighbours": 4, "spins": "parallel", "J_meV": 2.45}, {"pair": "Ni–Ni", "distance_Å": 5.12, "neighbours": 4, "spins": "opposed", "J_meV": -6.34}, {"pair": "Ni–Ni", "distance_Å": 5.25, "neighbours": 4, "spins": "opposed", "J_meV": -1.69}, {"pair": "Ni–Ni", "distance_Å": 5.34, "neighbours": 4, "spins": "parallel", "J_meV": 4.53}]}, "structure": {"cell": {"a": 2.668, "c": 7.121}, "sites": [["Ni", "2g", 0, 0, 0.2433], ["Ir", "1c", 0.5, 0.5, 0], ["Pd", "1d", 0.5, 0.5, 0.5]], "relaxed_in": "r²SCAN", "starting_structure": "a calculated one from the Alexandria database"}, "ground_state": {"method": "r²SCAN", "program": "dft", "energy_above_hull_meV_per_atom": 55, "magnetic_order": "antiferromagnetic"}, "notes_on_the_results": {"notes": ["In this calculation it is a metal.", "All of one atom's couplings add up to: Ni +82.7 meV. In such a sum each counts as positive where it favours this order. The model fades them out between 12 and 24 Å, and each sum is of the faded ones, though the chief couplings are given whole. In the model, parallel spins lie 3.6 meV per spin above this order, with the structure held.", "Cooled in UppASD, the model ends in another collinear order, 3.5 meV per spin below this order. That gain is 7.8% of the cooled state's energy. In that state the Ni–Ni pairs at 2.67 Å that are opposed in this order have a mean cosine of +1.00, and the Ni–Ni pairs at 4.37 Å that are parallel in this order have a mean cosine of −1.00.", "In a classical Monte Carlo (UppASD) the cooled state orders at 288 K, against 347 K in mean field. Since that state isn't the collinear order that was calculated, neither of its temperatures is given as a value. Couplings from small turns may not hold so far from the calculated order, so they suggest only that turning some spins would lower it.", "The response is on a k-mesh of 1,183 points, with a smearing of 0.1 eV.", "A metal's distant couplings converge slowly. In our test on 142 metals of up to 16 atoms, by the force theorem, a k-mesh 1.5 times as fine, with the couplings faded out by 36 Å, changed the mean-field temperature by a median 1%. It changed those stiffnesses and magnon speeds that we would give as values by a median 3%, and one in ten by over 14%, and it reversed the order's stability against small turns in 9 of the metals."]}, "run_times": {"this_property": ["r²SCAN single point (8 atoms, 150 k-points, spin-polarised, light settings): 11 s on 4 vCPUs (AMD EPYC).", "r²SCAN single point with exchange couplings (8 atoms, 1,183 k-points, spin-polarised): 6.7 min on 8 vCPUs (Intel Xeon).", "UppASD, classical Heisenberg Monte Carlo temperature scan with the model's ground state (4 spins and 4,528 couplings per cell, supercells of some thousands of spins): 18 min on 4 vCPUs (Intel Xeon).", "Together these used 2.1 vCPU-hours."]}}